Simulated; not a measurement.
{"material": "HfRh on 6H-SiC(0001)", "family": "contacts to silicon carbide", "design": {"semiconductor": "6H-SiC", "face": "(0001)", "contact": "HfRh"}, "name": "HfRh on 6H-SiC(0001)", "semiconductor": "6H-SiC", "semiconductor_face": "(0001)", "contact": "HfRh", "contact_structure": "relaxed from COD 1522742", "contact_space_group": "Pm-3m", "spin": "none, so any magnetic order is left out", "terminating_element": null, "segregated_element": null, "method": "Periodic cells of alternating semiconductor and contact, each with two interfaces and its own orientation of the contact, which takes the strain. The learned potential PET-MAD chose each cell's endings and arrangement. Our DFT code then relaxed all but the semiconductor's middle in r²SCAN (PAW, 480 eV). A barrier joins r²SCAN's Fermi level to the bulk's HSE06 band edges through the electrostatic potential in that middle, with spin–orbit coupling in the valence edge. It is the named face's, and the interface energy is the mean of that face's and the opposite one's. The interface energy is against the bulk semiconductor and the strained contact, whose strain energy is the learned potential's, at the chemical potentials given, which are in the middle of any range that is left free, and against the pure element for any added atoms. That with no reservoir has each cell at the potentials that favour it least, of those that the two crystals allow. A relaxation has settled once its forces are under 0.12 eV/Å and the next step promises under 0.03 eV, or once they are under 0.35 eV/Å and two steps have gained under 0.03 eV.", "check_against_measurements": {"summary": "This method failed its comparison with measurements on such contacts. Against 8 published barriers of cleanly laid or reacted contacts on bare 6H-SiC, it was 0.39 eV off (root mean square), and 0.18 eV too high on average. Seven more, on oxygen-covered 3C-SiC, were 0.71 eV too low. Over all 15, the difference between two contacts was 0.51 eV off, which is worse than the 0.41 eV of predicting none, and had the right sign in only 12 of 23 pairs that differ by 0.2 eV or more. Most compounds, and interface energies, are unchecked. The calculated gaps are 0.11 to 0.14 eV under the measured ones in Hara's thesis (Kyoto University). So these values are this method's, and aren't known to be a real contact's.", "properties": {}}, "notes": ["on this polar face the barrier is rough, as the potential's slope in the semiconductor's middle is followed in a straight line to the face", "every interface is clean and at 0 K; the search lets the outer 3 to 4 Å of each crystal mix, which for a reactive metal can take up most or all of the contact, as that may be only 11 Å thick", "the search is short and can miss the lowest arrangement, and the barriers have no image lowering or band bending", "the k-mesh is shifted to leave out the zone's centre, so states at a band's very edge aren't sampled; a negative barrier means that the Fermi level lies in the band, and its size is rough", "VASP supplied the band edges' small steps from the k-mesh to the true extrema, and the spin–orbit shift", "the search could add or remove outer atoms, so the element that meets the contact needn't be the one that usually ends this face"], "electron_barrier_eV": 1.12, "hole_barrier_eV": 1.79, "hse06_band_gap_eV": 2.91, "interface_energy_J_per_m2": 1.36, "interface_energy_with_no_reservoir_J_per_m2": 2.19, "values_are": "means over the cells", "cells_without_a_result": 0, "barrier_standard_error_eV": 0.19, "barrier_standard_error_is": "from the 0.27 eV by which such a contact's cells usually scatter", "chemical_potentials_against_the_elements_eV": {"Si": -0.36, "C": -0.36, "Hf": -0.87, "Rh": -0.87}, "cells": [{"contact_face": "(111)", "contact_strains_percent": [2.1, 2.1], "area_angstrom2": 57.4, "formula": "C63Hf18Rh22Si71", "electron_barrier_eV": 1.1, "hole_barrier_eV": 1.81, "interface_energy_J_per_m2": 1.26, "rough_electron_barrier_at_the_opposite_face_eV": 1.23, "k_mesh": [4, 4, 1], "largest_force_eV_per_angstrom": 0.083, "relaxation_settled": true, "thickest_mixed_layer_angstrom": 0.5, "contact_atoms": 40, "contact_atoms_over_3.6_angstrom_from_the_semiconductors": 23, "structure_from_the_learned_potential": {"lattice_angstrom": [[-1.538, 7.993, 0.0], [-6.153, -5.329, 0.0], [2.253, 3.715, 37.093]], "species": ["Hf", "Hf", "Hf", "Rh", "Rh", "Rh", "Hf", "Hf", "Hf", "Rh", "Rh", "Rh", "Si", "Si", "Si", "Si", "Si", "Si", "Si", "C", "C", "C", "C", "C", "C", "C", "Si", "Si", "Si", "Si", "Si", "Si", "Si", "C", "C", "C", "C", "C", "C", "C", "Si", "Si", "Si", "Si", "Si", "Si", "Si", "C", "C", "C", "C", "C", "C", "C", "Si", "Si", "Si", "Si", "Si", "Si", "Si", "C", "C", "C", "C", "C", "C", "C", "Si", "Si", "Si", "Si", "Si", "Si", "Si", "C", "C", "C", "C", "C", "C", "C", "Si", "Si", "Si", "Si", "Si", "Si", "Si", "C", "C", "C", "C", "C", "C", "C", "Si", "Si", "Si", "Si", "Si", "Si", "Si", "C", "C", "C", "C", "C", "C", "C", "Si", "Si", "Si", "Si", "Si", "Si", "Si", "C", "C", "C", "C", "C", "C", "C", "Si", "Si", "Si", "Si", "Si", "Si", "Si", "C", "C", "C", "C", "C", "C", "C", "Si", "Si", "Si", "Si", "Si", "Si", "Si", "Rh", "Rh", "Si", "Rh", "Rh", "Hf", "Hf", "Hf", "Rh", "Rh", "Rh", "Hf", "Hf", "Hf", "Rh", "Rh", "Rh", "Hf", "Hf", "Hf", "Rh", "Rh", "Rh", "Hf", "Hf", "Hf", "Rh", "Rh", "Rh"], "cartesian_positions_angstrom": [[-2.689, 0.856, -16.191], [-4.055, -3.478, -16.191], [-7.137, -0.089, -16.283], [-7.709, 2.667, -15.876], [-4.656, -0.889, -15.366], [-3.047, 3.567, -15.303], [-0.526, 2.186, -14.343], [-3.141, 6.44, -14.332], [-5.578, 1.998, -14.338], [-0.944, 4.788, -13.579], [-3.078, 1.115, -13.558], [-5.189, 4.767, -13.562], [-3.068, 3.556, -12.662], [-5.662, -1.876, -12.208], [-4.949, 0.497, -12.208], [-3.241, -1.297, -12.214], [-1.441, 6.58, -12.183], [-6.518, 3.45, -12.19], [-1.268, 0.625, -12.19], [-3.076, 3.551, -10.6], [-6.094, -1.826, -10.351], [-3.064, -1.702, -10.353], [-4.689, 0.858, -10.351], [-1.533, 6.234, -10.339], [-6.171, 3.548, -10.343], [-1.526, 0.873, -10.342], [-1.534, 4.414, -9.867], [-4.595, 4.455, -9.869], [-3.102, 1.782, -9.868], [-1.53, -0.882, -9.696], [-6.153, -3.566, -9.695], [-6.165, 1.781, -9.694], [-4.615, -0.89, -9.672], [-1.545, 4.429, -7.933], [-4.604, 4.44, -7.934], [-3.084, 1.786, -7.934], [-1.537, -0.886, -7.834], [-6.153, -3.558, -7.833], [-6.159, 1.777, -7.832], [-4.616, -0.89, -7.822], [-1.55, 2.668, -7.256], [-3.076, 5.316, -7.256], [-4.608, 2.671, -7.256], [-4.601, -2.675, -7.232], [-3.078, 0.017, -7.233], [-6.17, -0.01, -7.232], [-6.155, -5.33, -7.201], [-4.608, -2.67, -5.342], [-6.164, -0.005, -5.342], [-3.078, 0.01, -5.343], [-4.613, 2.667, -5.355], [-0.001, -0.0, -5.324], [-1.544, 2.665, -5.355], [-3.077, 5.324, -5.355], [-6.154, -3.55, -4.719], [-1.544, 4.438, -4.718], [-4.616, -0.888, -4.722], [-6.151, 1.775, -4.719], [-1.542, -0.89, -4.719], [-3.078, 1.781, -4.718], [-4.611, 4.438, -4.718], [-6.153, -3.553, -2.831], [-1.538, 4.441, -2.831], [-4.615, -0.888, -2.831], [-6.153, 1.776, -2.831], [-1.538, -0.888, -2.831], [-3.077, 1.776, -2.831], [-4.615, 4.441, -2.831], [-1.538, 0.888, -2.204], [-3.077, 3.553, -2.204], [-6.153, -1.776, -2.204], [-1.538, 6.217, -2.204], [-3.077, -1.776, -2.204], [-4.615, 0.888, -2.204], [-6.153, 3.553, -2.204], [-1.538, 0.888, -0.317], [-3.077, 3.553, -0.317], [-6.153, -1.776, -0.317], [-1.538, 6.217, -0.317], [-3.077, -1.776, -0.317], [-4.615, 0.888, -0.317], [-6.153, 3.553, -0.317], [-4.615, -2.664, 0.314], [-6.153, 0.0, 0.314], [-3.077, 0.0, 0.314], [-4.615, 2.664, 0.314], [0.0, 0.0, 0.314], [-1.538, 2.664, 0.314], [-3.077, 5.329, 0.314], [-4.615, -2.664, 2.206], [-6.153, 0.0, 2.206], [-3.077, 0.0, 2.206], [-4.615, 2.664, 2.206], [0.0, 0.0, 2.206], [-1.538, 2.664, 2.206], [-3.077, 5.329, 2.206], [-1.538, 0.888, 2.831], [-3.077, 3.553, 2.831], [-6.153, -1.776, 2.831], [-1.538, 6.217, 2.831], [-3.077, -1.776, 2.831], [-4.615, 0.888, 2.831], [-6.153, 3.553, 2.831], [-1.538, 0.885, 4.724], [-3.074, 3.55, 4.723], [-6.154, -1.774, 4.722], [-1.541, 6.218, 4.724], [-3.078, -1.776, 4.72], [-4.614, 0.891, 4.717], [-6.152, 3.557, 4.721], [-6.155, -3.55, 5.344], [-1.54, 4.442, 5.351], [-4.614, -0.883, 5.342], [-6.152, 1.778, 5.338], [-1.545, -0.892, 5.353], [-3.075, 1.772, 5.35], [-4.61, 4.442, 5.346], [-6.148, 1.781, 7.222], [-4.613, -0.879, 7.228], [-6.156, -3.55, 7.235], [-4.603, 4.445, 7.24], [-1.539, 4.441, 7.25], [-1.554, -0.893, 7.252], [-3.077, 1.769, 7.248], [-1.543, 7.984, 7.837], [-4.608, -2.65, 7.839], [-4.61, 2.666, 7.852], [-6.148, 0.006, 7.852], [-1.548, 2.661, 7.874], [-3.067, 5.331, 7.892], [-3.091, -0.0, 7.906], [-1.541, 7.973, 9.714], [-4.608, -2.64, 9.715], [-6.144, 0.014, 9.745], [-4.597, 2.667, 9.75], [-3.051, 5.335, 9.799], [-1.543, 2.648, 9.788], [-3.109, -0.0, 9.838], [-6.13, -3.57, 10.295], [-6.149, 1.795, 10.353], [-4.639, 4.46, 10.358], [-1.457, 4.406, 10.452], [-1.53, -0.845, 10.467], [-3.084, 1.773, 10.51], [-4.68, -0.908, 10.493], [-3.049, 5.22, 12.074], [-4.95, 2.915, 12.228], [-5.59, -3.894, 12.506], [-6.312, -1.079, 12.716], [-1.651, 0.111, 12.823], [-2.325, 2.704, 13.297], [-7.054, 1.408, 13.32], [-3.714, -1.769, 13.262], [-4.349, 0.734, 14.365], [-6.231, -3.506, 14.679], [-2.735, 5.194, 14.682], [-5.015, 3.454, 14.966], [-1.868, -0.093, 15.396], [-6.394, -0.953, 15.409], [-3.849, -2.021, 15.964], [-6.914, 1.745, 16.117], [-2.485, 2.627, 16.193], [-2.896, 5.29, 17.231], [-4.438, 0.982, 17.075], [-5.963, -3.577, 17.229], [-6.541, -0.762, 18.201], [-1.868, 0.18, 18.19], [-4.962, 3.513, 17.897], [-3.927, -1.654, 18.736], [-6.992, 1.86, 19.034], [-2.386, 2.756, 19.032], [-2.859, 5.542, 19.973], [-4.472, 1.05, 19.893], [-5.939, -3.448, 19.957]]}, "structure_relaxed_in_r2scan": {"lattice_angstrom": [[-1.538, 7.993, 0.0], [-6.153, -5.329, 0.0], [2.201, 3.643, 37.06]], "species": ["Hf", "Hf", "Hf", "Rh", "Rh", "Rh", "Hf", "Hf", "Hf", "Rh", "Rh", "Rh", "Si", "Si", "Si", "Si", "Si", "Si", "Si", "C", "C", "C", "C", "C", "C", "C", "Si", "Si", "Si", "Si", "Si", "Si", "Si", "C", "C", "C", "C", "C", "C", "C", "Si", "Si", "Si", "Si", "Si", "Si", "Si", "C", "C", "C", "C", "C", "C", "C", "Si", "Si", "Si", "Si", "Si", "Si", "Si", "C", "C", "C", "C", "C", "C", "C", "Si", "Si", "Si", "Si", "Si", "Si", "Si", "C", "C", "C", "C", "C", "C", "C", "Si", "Si", "Si", "Si", "Si", "Si", "Si", "C", "C", "C", "C", "C", "C", "C", "Si", "Si", "Si", "Si", "Si", "Si", "Si", "C", "C", "C", "C", "C", "C", "C", "Si", "Si", "Si", "Si", "Si", "Si", "Si", "C", "C", "C", "C", "C", "C", "C", "Si", "Si", "Si", "Si", "Si", "Si", "Si", "C", "C", "C", "C", "C", "C", "C", "Si", "Si", "Si", "Si", "Si", "Si", "Si", "Rh", "Rh", "Si", "Rh", "Rh", "Hf", "Hf", "Hf", "Rh", "Rh", "Rh", "Hf", "Hf", "Hf", "Rh", "Rh", "Rh", "Hf", "Hf", "Hf", "Rh", "Rh", "Rh", "Hf", "Hf", "Hf", "Rh", "Rh", "Rh"], "cartesian_positions_angstrom": [[-2.667, 0.882, -16.173], [-4.05, -3.503, -16.209], [-7.137, -0.079, -16.225], [-7.699, 2.668, -15.9], [-4.595, -0.905, -15.388], [-3.103, 3.549, -15.245], [-0.475, 2.154, -14.339], [-3.158, 6.481, -14.32], [-5.6, 2.003, -14.319], [-0.907, 4.784, -13.557], [-3.1, 1.079, -13.545], [-5.245, 4.818, -13.553], [-3.072, 3.549, -12.662], [-5.65, -1.865, -12.195], [-4.935, 0.475, -12.198], [-3.263, -1.304, -12.194], [-1.463, 6.55, -12.191], [-6.488, 3.455, -12.191], [-1.282, 0.663, -12.202], [-3.078, 3.553, -10.598], [-6.093, -1.828, -10.347], [-3.064, -1.699, -10.346], [-4.691, 0.858, -10.35], [-1.531, 6.24, -10.343], [-6.181, 3.546, -10.342], [-1.522, 0.867, -10.348], [-1.532, 4.412, -9.867], [-4.596, 4.459, -9.868], [-3.105, 1.783, -9.872], [-1.53, -0.883, -9.695], [-6.155, -3.565, -9.694], [-6.163, 1.78, -9.694], [-4.616, -0.889, -9.666], [-1.543, 4.431, -7.93], [-4.606, 4.44, -7.93], [-3.083, 1.783, -7.932], [-1.534, -0.886, -7.832], [-6.155, -3.559, -7.831], [-6.158, 1.779, -7.831], [-4.615, -0.889, -7.815], [-1.55, 2.668, -7.258], [-3.075, 5.317, -7.258], [-4.606, 2.671, -7.258], [-4.602, -2.674, -7.234], [-3.076, 0.015, -7.234], [-6.168, -0.008, -7.234], [-6.154, -5.33, -7.202], [-4.607, -2.67, -5.342], [-6.163, -0.005, -5.342], [-3.076, 0.01, -5.342], [-4.61, 2.666, -5.356], [0.0, -0.0, -5.324], [-1.543, 2.667, -5.355], [-3.077, 5.324, -5.355], [-6.154, -3.55, -4.72], [-1.544, 4.439, -4.719], [-4.615, -0.888, -4.723], [-6.15, 1.775, -4.72], [-1.541, -0.89, -4.72], [-3.076, 1.781, -4.719], [-4.611, 4.437, -4.719], [-6.153, -3.553, -2.831], [-1.538, 4.441, -2.831], [-4.615, -0.888, -2.831], [-6.153, 1.776, -2.831], [-1.538, -0.888, -2.831], [-3.077, 1.776, -2.831], [-4.615, 4.441, -2.831], [-1.538, 0.888, -2.204], [-3.077, 3.553, -2.204], [-6.153, -1.776, -2.204], [-1.538, 6.217, -2.204], [-3.077, -1.776, -2.204], [-4.615, 0.888, -2.204], [-6.153, 3.553, -2.204], [-1.538, 0.888, -0.317], [-3.077, 3.553, -0.317], [-6.153, -1.776, -0.317], [-1.538, 6.217, -0.317], [-3.077, -1.776, -0.317], [-4.615, 0.888, -0.317], [-6.153, 3.553, -0.317], [-4.615, -2.664, 0.314], [-6.153, 0.0, 0.314], [-3.077, 0.0, 0.314], [-4.615, 2.664, 0.314], [0.0, 0.0, 0.314], [-1.538, 2.664, 0.314], [-3.077, 5.329, 0.314], [-4.615, -2.664, 2.206], [-6.153, 0.0, 2.206], [-3.077, 0.0, 2.206], [-4.615, 2.664, 2.206], [0.0, 0.0, 2.206], [-1.538, 2.664, 2.206], [-3.077, 5.329, 2.206], [-1.538, 0.888, 2.831], [-3.077, 3.553, 2.831], [-6.153, -1.776, 2.831], [-1.538, 6.217, 2.831], [-3.077, -1.776, 2.831], [-4.615, 0.888, 2.831], [-6.153, 3.553, 2.831], [-1.539, 0.886, 4.723], [-3.075, 3.551, 4.722], [-6.154, -1.774, 4.72], [-1.54, 6.218, 4.725], [-3.077, -1.776, 4.718], [-4.613, 0.891, 4.716], [-6.153, 3.556, 4.721], [-6.156, -3.55, 5.346], [-1.539, 4.44, 5.351], [-4.613, -0.883, 5.341], [-6.151, 1.779, 5.34], [-1.544, -0.89, 5.353], [-3.076, 1.774, 5.352], [-4.609, 4.442, 5.346], [-6.149, 1.78, 7.224], [-4.612, -0.881, 7.223], [-6.157, -3.551, 7.235], [-4.602, 4.445, 7.24], [-1.539, 4.439, 7.246], [-1.55, -0.891, 7.25], [-3.076, 1.773, 7.25], [-1.542, 7.985, 7.85], [-4.611, -2.652, 7.842], [-4.611, 2.667, 7.852], [-6.148, 0.002, 7.852], [-1.543, 2.663, 7.886], [-3.063, 5.332, 7.888], [-3.09, -0.001, 7.907], [-1.538, 7.979, 9.73], [-4.613, -2.643, 9.71], [-6.142, 0.014, 9.737], [-4.597, 2.669, 9.762], [-3.043, 5.341, 9.785], [-1.53, 2.653, 9.798], [-3.106, -0.0, 9.83], [-6.121, -3.566, 10.335], [-6.15, 1.78, 10.34], [-4.637, 4.475, 10.337], [-1.454, 4.419, 10.468], [-1.538, -0.849, 10.47], [-3.072, 1.768, 10.498], [-4.671, -0.906, 10.488], [-3.102, 5.236, 12.024], [-4.924, 2.86, 12.205], [-5.535, -3.921, 12.538], [-6.379, -1.092, 12.712], [-1.606, 0.14, 12.798], [-2.336, 2.723, 13.309], [-7.041, 1.392, 13.297], [-3.725, -1.671, 13.173], [-4.359, 0.681, 14.39], [-6.264, -3.446, 14.663], [-2.687, 5.196, 14.662], [-5.028, 3.48, 14.907], [-1.869, -0.07, 15.348], [-6.353, -0.929, 15.444], [-3.8, -2.059, 15.955], [-6.88, 1.805, 16.136], [-2.438, 2.694, 16.286], [-2.91, 5.318, 17.192], [-4.405, 1.024, 17.064], [-5.951, -3.601, 17.186], [-6.621, -0.745, 18.196], [-1.8, 0.087, 18.126], [-4.964, 3.561, 17.99], [-3.981, -1.653, 18.685], [-7.004, 1.812, 19.034], [-2.393, 2.71, 19.029], [-2.924, 5.412, 19.931], [-4.527, 1.028, 19.842], [-5.925, -3.552, 19.902]]}}, {"contact_face": "(111)", "contact_strains_percent": [0.3, 0.3], "area_angstrom2": 73.8, "formula": "C81Hf24Rh29Si89", "electron_barrier_eV": 1.15, "hole_barrier_eV": 1.76, "interface_energy_J_per_m2": 1.45, "rough_electron_barrier_at_the_opposite_face_eV": 1.58, "k_mesh": [4, 4, 1], "largest_force_eV_per_angstrom": 0.094, "relaxation_settled": true, "thickest_mixed_layer_angstrom": 0.0, "contact_atoms": 53, "contact_atoms_over_3.6_angstrom_from_the_semiconductors": 32, "structure_from_the_learned_potential": {"lattice_angstrom": [[9.23, 0.0, 0.0], [-4.615, 7.993, 0.0], [5.082, -2.982, 37.082]], "species": ["Hf", "Hf", "Hf", "Hf", "Rh", "Rh", "Rh", "Rh", "Hf", "Hf", "Hf", "Rh", "Rh", "Rh", "Rh", "Hf", "Si", "Si", "Si", "Si", "Si", "Si", "Si", "Si", "C", "C", "C", "C", "C", "C", "C", "C", "C", "Si", "Si", "Si", "Si", "Si", "Si", "Si", "Si", "Si", "C", "C", "C", "C", "C", "C", "C", "C", "C", "Si", "Si", "Si", "Si", "Si", "Si", "Si", "Si", "Si", "C", "C", "C", "C", "C", "C", "C", "C", "C", "Si", "Si", "Si", "Si", "Si", "Si", "Si", "Si", "Si", "C", "C", "C", "C", "C", "C", "C", "C", "C", "Si", "Si", "Si", "Si", "Si", "Si", "Si", "Si", "Si", "C", "C", "C", "C", "C", "C", "C", "C", "C", "Si", "Si", "Si", "Si", "Si", "Si", "Si", "Si", "Si", "C", "C", "C", "C", "C", "C", "C", "C", "C", "Si", "Si", "Si", "Si", "Si", "Si", "Si", "Si", "Si", "C", "C", "C", "C", "C", "C", "C", "C", "C", "Si", "Si", "Si", "Si", "Si", "Si", "Si", "Si", "Si", "C", "C", "C", "C", "C", "C", "C", "C", "C", "Si", "Si", "Si", "Si", "Si", "Si", "Si", "Si", "Si", "C", "C", "C", "C", "C", "C", "C", "C", "C", "Si", "Si", "Si", "Si", "Si", "Si", "Si", "Si", "Si", "Rh", "Rh", "Rh", "Rh", "Rh", "Hf", "Hf", "Hf", "Hf", "Rh", "Rh", "Rh", "Rh", "Hf", "Hf", "Hf", "Hf", "Rh", "Rh", "Rh", "Rh", "Hf", "Hf", "Hf", "Hf", "Rh", "Rh", "Rh", "Rh", "Hf", "Hf", "Hf", "Hf", "Rh", "Rh", "Rh", "Rh"], "cartesian_positions_angstrom": [[-0.66, 7.474, -16.398], [6.386, 3.404, -16.298], [4.116, 7.427, -16.294], [1.771, 3.348, -16.268], [-0.43, 2.001, -15.514], [4.066, 2.107, -15.585], [-2.89, 6.085, -15.57], [1.739, 6.096, -15.492], [6.272, 0.74, -14.458], [-0.604, 4.846, -14.445], [4.178, 4.687, -14.31], [-0.551, 7.424, -13.726], [3.758, 7.308, -13.681], [1.696, 3.773, -13.665], [7.014, 3.04, -13.588], [1.594, 0.855, -12.833], [1.644, 6.155, -12.678], [7.977, 1.137, -12.253], [-0.079, 3.167, -12.251], [4.504, 1.166, -12.211], [-1.835, 6.175, -12.208], [3.292, 3.166, -12.121], [5.057, 6.218, -12.125], [5.629, 3.85, -12.081], [1.561, 6.203, -10.618], [1.556, 0.877, -10.445], [7.687, 0.916, -10.393], [-0.03, 3.538, -10.393], [4.639, 0.886, -10.359], [-1.526, 6.196, -10.357], [4.633, 6.221, -10.303], [3.081, 3.534, -10.3], [6.084, 3.592, -10.29], [0.038, 7.081, -9.851], [3.062, 7.11, -9.846], [1.524, 4.448, -9.847], [0.036, 1.752, -9.768], [6.152, 1.791, -9.748], [-1.554, 4.432, -9.748], [3.059, 1.739, -9.735], [-3.055, 7.138, -9.735], [4.574, 4.463, -9.64], [0.017, 7.094, -7.923], [1.528, 4.453, -7.922], [3.06, 7.106, -7.922], [0.005, 1.772, -7.876], [6.155, 1.782, -7.864], [-1.544, 4.435, -7.864], [3.08, 1.765, -7.852], [-3.066, 7.106, -7.851], [4.6, 4.448, -7.796], [6.152, -0.003, -7.257], [0.0, 5.329, -7.257], [4.61, 7.988, -7.251], [1.539, 2.67, -7.251], [-1.523, 7.983, -7.24], [3.051, 5.342, -7.238], [-1.532, 2.66, -7.234], [-3.075, 5.332, -7.215], [4.612, 2.658, -7.215], [-0.005, -0.004, -5.352], [7.692, 2.664, -5.341], [6.154, 5.329, -5.331], [-1.532, 7.988, -5.344], [1.538, 2.669, -5.352], [-0.001, 5.33, -5.355], [1.536, 7.992, -5.355], [4.615, 2.662, -5.331], [3.065, 5.335, -5.344], [3.072, 7.108, -4.72], [6.154, 1.773, -4.719], [4.61, 4.443, -4.719], [-3.076, 7.106, -4.721], [0.001, 1.775, -4.724], [-1.536, 4.441, -4.719], [0.003, 7.103, -4.72], [3.075, 1.775, -4.721], [1.534, 4.442, -4.72], [3.077, 7.105, -2.831], [6.153, 1.776, -2.831], [4.615, 4.441, -2.831], [-3.077, 7.105, -2.831], [0.0, 1.776, -2.831], [-1.538, 4.441, -2.831], [0.0, 7.105, -2.831], [3.077, 1.776, -2.831], [1.538, 4.441, -2.831], [1.538, 6.217, -2.204], [4.615, 0.888, -2.204], [3.077, 3.553, -2.204], [4.615, 6.217, -2.204], [7.692, 0.888, -2.204], [6.153, 3.553, -2.204], [-1.538, 6.217, -2.204], [1.538, 0.888, -2.204], [0.0, 3.553, -2.204], [1.538, 6.217, -0.317], [4.615, 0.888, -0.317], [3.077, 3.553, -0.317], [4.615, 6.217, -0.317], [7.692, 0.888, -0.317], [6.153, 3.553, -0.317], [-1.538, 6.217, -0.317], [1.538, 0.888, -0.317], [0.0, 3.553, -0.317], [0.0, 0.0, 0.314], [7.692, 2.664, 0.314], [6.153, 5.329, 0.314], [-1.538, 7.993, 0.314], [1.538, 2.664, 0.314], [0.0, 5.329, 0.314], [1.538, 7.993, 0.314], [4.615, 2.664, 0.314], [3.077, 5.329, 0.314], [0.0, 0.0, 2.206], [7.692, 2.664, 2.206], [6.153, 5.329, 2.206], [-1.538, 7.993, 2.206], [1.538, 2.664, 2.206], [0.0, 5.329, 2.206], [1.538, 7.993, 2.206], [4.615, 2.664, 2.206], [3.077, 5.329, 2.206], [1.538, 6.217, 2.831], [4.615, 0.888, 2.831], [3.077, 3.553, 2.831], [4.615, 6.217, 2.831], [7.692, 0.888, 2.831], [6.153, 3.553, 2.831], [-1.538, 6.217, 2.831], [1.538, 0.888, 2.831], [0.0, 3.553, 2.831], [1.542, 6.216, 4.718], [4.615, 0.894, 4.718], [3.081, 3.557, 4.724], [4.614, 6.215, 4.724], [7.69, 0.888, 4.728], [6.151, 3.554, 4.724], [-1.542, 6.216, 4.718], [1.538, 0.889, 4.726], [0.001, 3.553, 4.726], [3.078, 7.102, 5.348], [6.151, 1.781, 5.349], [4.617, 4.442, 5.359], [-3.081, 7.102, 5.347], [-0.001, 1.776, 5.35], [-1.543, 4.44, 5.346], [0.0, 7.106, 5.324], [3.078, 1.783, 5.344], [1.543, 4.44, 5.344], [-0.0, 7.106, 7.198], [1.548, 4.439, 7.241], [-1.545, 4.439, 7.24], [6.149, 1.782, 7.247], [3.078, 1.786, 7.24], [-3.082, 7.103, 7.241], [3.079, 7.101, 7.246], [-0.004, 1.776, 7.25], [4.62, 4.444, 7.273], [-1.534, 7.992, 7.82], [-0.001, 5.334, 7.818], [1.53, 7.99, 7.834], [4.614, 2.663, 7.883], [3.076, 5.331, 7.882], [1.532, 2.662, 7.87], [-1.54, 2.665, 7.879], [-4.616, 7.995, 7.881], [-3.064, 5.338, 7.896], [-1.533, 7.987, 9.691], [-0.005, 5.338, 9.688], [1.519, 7.985, 9.721], [4.611, 2.647, 9.798], [1.518, 2.654, 9.79], [3.06, 5.338, 9.796], [7.69, 2.662, 9.793], [-4.619, 7.998, 9.796], [-3.038, 5.356, 9.838], [-0.017, 7.094, 10.38], [4.664, 4.467, 10.394], [3.033, 1.722, 10.395], [1.471, 4.433, 10.386], [6.181, 1.731, 10.423], [3.047, 7.156, 10.421], [-0.018, 1.769, 10.485], [-1.481, 4.441, 10.438], [-3.047, 7.162, 10.445], [4.598, 2.761, 12.07], [3.161, 5.263, 12.063], [-0.042, 4.68, 12.474], [2.457, 0.324, 12.494], [6.848, 0.428, 12.575], [4.602, 7.252, 13.091], [1.977, 2.942, 13.043], [7.032, 3.06, 13.105], [0.007, 7.148, 13.256], [-0.105, 1.735, 14.461], [-2.329, 5.773, 14.251], [2.077, 5.861, 14.384], [4.555, 1.584, 14.429], [4.484, 4.385, 14.625], [6.893, 0.449, 15.229], [2.218, 0.423, 15.16], [-0.083, 4.422, 15.136], [4.559, 6.925, 15.83], [6.75, 3.17, 15.909], [-0.074, 7.098, 16.166], [2.303, 3.143, 15.808], [4.511, 1.833, 17.007], [2.266, 5.719, 16.968], [-0.063, 1.78, 17.074], [-2.452, 5.729, 16.917], [6.822, 0.488, 18.052], [4.504, 4.448, 17.816], [2.267, 0.384, 18.039], [-0.14, 4.439, 17.982], [2.203, 3.078, 18.854], [-0.08, 7.086, 18.903], [6.818, 3.114, 18.881], [4.538, 7.113, 18.825], [4.556, 1.802, 19.88], [2.22, 5.761, 19.684], [-0.127, 1.784, 19.907], [-2.418, 5.719, 19.84]]}, "structure_relaxed_in_r2scan": {"lattice_angstrom": [[9.23, 0.0, 0.0], [-4.615, 7.993, 0.0], [5.019, -2.87, 37.044]], "species": ["Hf", "Hf", "Hf", "Hf", "Rh", "Rh", "Rh", "Rh", "Hf", "Hf", "Hf", "Rh", "Rh", "Rh", "Rh", "Hf", "Si", "Si", "Si", "Si", "Si", "Si", "Si", "Si", "C", "C", "C", "C", "C", "C", "C", "C", "C", "Si", "Si", "Si", "Si", "Si", "Si", "Si", "Si", "Si", "C", "C", "C", "C", "C", "C", "C", "C", "C", "Si", "Si", "Si", "Si", "Si", "Si", "Si", "Si", "Si", "C", "C", "C", "C", "C", "C", "C", "C", "C", "Si", "Si", "Si", "Si", "Si", "Si", "Si", "Si", "Si", "C", "C", "C", "C", "C", "C", "C", "C", "C", "Si", "Si", "Si", "Si", "Si", "Si", "Si", "Si", "Si", "C", "C", "C", "C", "C", "C", "C", "C", "C", "Si", "Si", "Si", "Si", "Si", "Si", "Si", "Si", "Si", "C", "C", "C", "C", "C", "C", "C", "C", "C", "Si", "Si", "Si", "Si", "Si", "Si", "Si", "Si", "Si", "C", "C", "C", "C", "C", "C", "C", "C", "C", "Si", "Si", "Si", "Si", "Si", "Si", "Si", "Si", "Si", "C", "C", "C", "C", "C", "C", "C", "C", "C", "Si", "Si", "Si", "Si", "Si", "Si", "Si", "Si", "Si", "C", "C", "C", "C", "C", "C", "C", "C", "C", "Si", "Si", "Si", "Si", "Si", "Si", "Si", "Si", "Si", "Rh", "Rh", "Rh", "Rh", "Rh", "Hf", "Hf", "Hf", "Hf", "Rh", "Rh", "Rh", "Rh", "Hf", "Hf", "Hf", "Hf", "Rh", "Rh", "Rh", "Rh", "Hf", "Hf", "Hf", "Hf", "Rh", "Rh", "Rh", "Rh", "Hf", "Hf", "Hf", "Hf", "Rh", "Rh", "Rh", "Rh"], "cartesian_positions_angstrom": [[-0.669, 7.46, -16.355], [6.423, 3.361, -16.328], [4.185, 7.4, -16.276], [1.826, 3.27, -16.219], [-0.383, 1.965, -15.506], [4.14, 2.12, -15.584], [-2.898, 6.021, -15.527], [1.746, 6.08, -15.473], [6.286, 0.688, -14.494], [-0.584, 4.826, -14.472], [4.206, 4.666, -14.307], [-0.537, 7.397, -13.686], [3.752, 7.316, -13.66], [1.683, 3.788, -13.623], [6.967, 3.026, -13.684], [1.556, 0.87, -12.854], [1.647, 6.153, -12.666], [7.924, 1.153, -12.254], [-0.127, 3.203, -12.251], [4.525, 1.15, -12.21], [-1.823, 6.18, -12.188], [3.293, 3.19, -12.118], [5.036, 6.234, -12.116], [5.685, 3.875, -12.095], [1.565, 6.203, -10.6], [1.553, 0.882, -10.459], [7.686, 0.924, -10.39], [-0.038, 3.538, -10.389], [4.635, 0.89, -10.358], [-1.53, 6.206, -10.346], [4.634, 6.224, -10.296], [3.084, 3.532, -10.298], [6.089, 3.596, -10.3], [0.041, 7.085, -9.841], [3.062, 7.117, -9.84], [1.522, 4.446, -9.845], [0.028, 1.76, -9.77], [6.151, 1.79, -9.746], [-1.549, 4.44, -9.739], [3.06, 1.741, -9.734], [-3.056, 7.142, -9.729], [4.577, 4.464, -9.644], [0.018, 7.098, -7.914], [1.528, 4.452, -7.916], [3.062, 7.109, -7.913], [0.006, 1.773, -7.873], [6.153, 1.786, -7.862], [-1.545, 4.439, -7.858], [3.078, 1.766, -7.851], [-3.068, 7.112, -7.847], [4.6, 4.451, -7.798], [6.153, 0.0, -7.255], [0.002, 5.331, -7.255], [4.609, 7.993, -7.25], [1.538, 2.67, -7.252], [-1.524, 7.986, -7.239], [3.051, 5.344, -7.24], [-1.533, 2.663, -7.236], [-3.076, 5.336, -7.218], [4.61, 2.662, -7.219], [-0.005, -0.002, -5.349], [7.692, 2.665, -5.342], [6.154, 5.331, -5.332], [-1.531, 7.99, -5.343], [1.538, 2.67, -5.35], [-0.001, 5.331, -5.353], [1.536, 7.995, -5.353], [4.614, 2.663, -5.332], [3.065, 5.336, -5.344], [3.072, 7.108, -4.721], [6.154, 1.775, -4.72], [4.61, 4.444, -4.721], [-3.076, 7.107, -4.721], [-0.0, 1.777, -4.724], [-1.537, 4.442, -4.72], [0.003, 7.104, -4.721], [3.076, 1.776, -4.722], [1.534, 4.443, -4.721], [3.077, 7.105, -2.831], [6.153, 1.776, -2.831], [4.615, 4.441, -2.831], [-3.077, 7.105, -2.831], [0.0, 1.776, -2.831], [-1.538, 4.441, -2.831], [0.0, 7.105, -2.831], [3.077, 1.776, -2.831], [1.538, 4.441, -2.831], [1.538, 6.217, -2.204], [4.615, 0.888, -2.204], [3.077, 3.553, -2.204], [4.615, 6.217, -2.204], [7.692, 0.888, -2.204], [6.153, 3.553, -2.204], [-1.538, 6.217, -2.204], [1.538, 0.888, -2.204], [0.0, 3.553, -2.204], [1.538, 6.217, -0.317], [4.615, 0.888, -0.317], [3.077, 3.553, -0.317], [4.615, 6.217, -0.317], [7.692, 0.888, -0.317], [6.153, 3.553, -0.317], [-1.538, 6.217, -0.317], [1.538, 0.888, -0.317], [0.0, 3.553, -0.317], [0.0, 0.0, 0.314], [7.692, 2.664, 0.314], [6.153, 5.329, 0.314], [-1.538, 7.993, 0.314], [1.538, 2.664, 0.314], [0.0, 5.329, 0.314], [1.538, 7.993, 0.314], [4.615, 2.664, 0.314], [3.077, 5.329, 0.314], [0.0, 0.0, 2.206], [7.692, 2.664, 2.206], [6.153, 5.329, 2.206], [-1.538, 7.993, 2.206], [1.538, 2.664, 2.206], [0.0, 5.329, 2.206], [1.538, 7.993, 2.206], [4.615, 2.664, 2.206], [3.077, 5.329, 2.206], [1.538, 6.217, 2.831], [4.615, 0.888, 2.831], [3.077, 3.553, 2.831], [4.615, 6.217, 2.831], [7.692, 0.888, 2.831], [6.153, 3.553, 2.831], [-1.538, 6.217, 2.831], [1.538, 0.888, 2.831], [0.0, 3.553, 2.831], [1.542, 6.213, 4.715], [4.615, 0.892, 4.715], [3.081, 3.554, 4.721], [4.614, 6.213, 4.721], [7.692, 0.887, 4.728], [6.15, 3.552, 4.721], [-1.541, 6.214, 4.716], [1.539, 0.888, 4.725], [0.001, 3.552, 4.726], [3.078, 7.1, 5.35], [6.151, 1.778, 5.35], [4.617, 4.441, 5.36], [-3.082, 7.1, 5.346], [0.0, 1.776, 5.356], [-1.544, 4.438, 5.346], [0.002, 7.106, 5.322], [3.078, 1.782, 5.346], [1.544, 4.438, 5.346], [0.003, 7.106, 7.188], [1.548, 4.435, 7.239], [-1.546, 4.433, 7.234], [6.15, 1.779, 7.242], [3.079, 1.786, 7.238], [-3.086, 7.098, 7.233], [3.079, 7.098, 7.242], [-0.0, 1.775, 7.254], [4.62, 4.442, 7.274], [-1.535, 7.986, 7.81], [-0.003, 5.335, 7.813], [1.531, 7.988, 7.847], [4.619, 2.66, 7.886], [3.075, 5.331, 7.887], [1.536, 2.661, 7.886], [-1.541, 2.659, 7.889], [-4.619, 7.991, 7.888], [-3.063, 5.334, 7.897], [-1.531, 7.975, 9.66], [-0.01, 5.344, 9.665], [1.517, 7.979, 9.725], [4.619, 2.648, 9.795], [1.531, 2.659, 9.799], [3.065, 5.339, 9.796], [7.692, 2.652, 9.792], [-4.623, 7.995, 9.79], [-3.042, 5.345, 9.837], [-0.026, 7.093, 10.409], [4.655, 4.462, 10.416], [3.053, 1.702, 10.37], [1.465, 4.454, 10.374], [6.18, 1.722, 10.441], [3.045, 7.152, 10.44], [-0.015, 1.764, 10.523], [-1.474, 4.435, 10.413], [-3.047, 7.158, 10.409], [4.602, 2.737, 12.065], [3.144, 5.272, 12.069], [-0.072, 4.771, 12.444], [2.556, 0.199, 12.444], [6.99, 0.498, 12.623], [4.674, 7.205, 13.054], [1.593, 2.688, 12.708], [7.018, 3.134, 13.074], [0.147, 7.199, 13.187], [-0.167, 1.721, 14.478], [-2.328, 5.73, 14.241], [2.106, 5.891, 14.392], [4.611, 1.584, 14.433], [4.384, 4.332, 14.542], [6.892, 0.44, 15.259], [2.224, 0.433, 15.032], [-0.05, 4.413, 15.042], [4.597, 6.878, 15.888], [6.78, 3.159, 16.02], [-0.061, 7.101, 16.172], [2.248, 3.091, 16.076], [4.506, 1.84, 16.986], [2.277, 5.717, 16.94], [-0.066, 1.803, 17.046], [-2.431, 5.742, 16.871], [6.85, 0.605, 18.012], [4.517, 4.441, 17.93], [2.208, 0.423, 17.891], [-0.12, 4.419, 17.89], [2.195, 3.117, 18.866], [-0.094, 7.133, 18.888], [6.81, 3.175, 18.902], [4.507, 7.162, 18.798], [4.561, 1.819, 19.808], [2.215, 5.818, 19.592], [-0.166, 1.879, 19.868], [-2.422, 5.785, 19.746]]}}], "notes_on_the_results": {"notes": ["the search could add or remove atoms at the chemical potentials given, as if from a reservoir, and the interface energy includes what that gained; had the two crystals been their only source, with pure elements left over, the same cells would give 2.19 J/m², or less if those elements reacted in turn"]}, "run_times": ["structure search with the learned potential PET-MAD, 2 runs (174 to 223 atoms): 591 to 1,138 s each on 16 vCPUs (AMD EPYC, Intel Xeon).", "r²SCAN relaxation in our DFT code, 2 runs (174 to 223 atoms): 145 to 560 s each on 16 vCPUs (AMD EPYC).", "r²SCAN single point in our DFT code (174 atoms): 536 s on 16 vCPUs (AMD EPYC).", "r²SCAN single point in our DFT code (223 atoms): 342 s on 16 vCPUs (AMD EPYC)."]}